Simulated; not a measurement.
{"formula": "CaPd2Zn4", "space_group": "P4_2/mnm", "property": "orbital make-up of the electronic states", "method": {"name": "r²SCAN, with Löwdin's projections of the states", "program": "our DFT code", "known_error": "In our tests on 61 crystals, our DFT code and VASP agreed within 0.05 eV on a centre and 1 point on a share nine times in ten, but another choice of orbitals often changes a share by 10 to 60% of itself, and typically moves a centre by 0.1 eV, or by 0.3 for an early metal's d and 0.7 for a metal's p."}, "notes": ["Our DFT code projects the states on free atoms' orbitals, made orthogonal by Löwdin's method, and our own script averages over energy, so counts and shares are approximate.", "A shell's centre is the mean energy of the middle 80% of its filled states, over all its element's atoms, and its marks are the means around their 10% and 90% points. Its count includes its share of the bonds, so a formally empty shell has one too.", "In our tests against measurement (in arXiv:1505.05245 and arXiv:2007.11150), r²SCAN put the d states of Zn and Cd 1.6 to 3.2 eV too high.", "Energies are from the Fermi level, and states are counted down to −12 eV, or −17 for Zn 3d. A shell may have gaps between its marks, so its centre is a mean and needn't be a level. Weight in a distant band can pull a mark far out, and the centre too.", "Densities of states are of both spins, and are converged to about 5%, except beside narrow peaks and in dips. Those at the Fermi level are averaged over about 0.1 eV, so beside a steep edge they take in its tail.", "The empty d shell of Ca is projected on for the shares, and not for the counts.", "The d shell of Ca is wide enough to take in part of the neighbours' states, so its weight at the Fermi level can be too high."], "caution": "Some of these results are doubtful; see the notes after them.", "structure": {"cell": {"a": 7.46, "c": 4.226}, "sites": [["Ca", "2a", 0, 0, 0], ["Pd", "4f", 0.2753, 0.2753, 0], ["Zn", "8i", 0.1431, 0.5974, 0]], "relaxed_in": "r²SCAN", "starting_structure": "a calculated one from the Alexandria database"}, "values": {"filled_shells": {"Pd 4d": {"electrons_per_atom": 9.6, "centre_eV": -3.22, "lower_mark_eV": -4.8, "upper_mark_eV": -2.3}, "Zn 3d": {"electrons_per_atom": 10.0, "centre_eV": -7.43, "lower_mark_eV": -7.9, "upper_mark_eV": -7.0}}, "states_at_the_fermi_level_per_eV_per_atom": 0.31, "mean_states_per_eV_per_atom_in_ranges_from_the_fermi_level": {"−1.5 to 0 eV": 0.32, "−0.3 to 0 eV": 0.33, "0 to 0.3 eV": 0.3, "0 to 1.5 eV": 0.3}, "shares_at_the_fermi_level_percent": {"Ca 3d": 14, "Pd 4d": 12, "Zn 3d": 1, "the rest": 73}, "states_at_the_fermi_level_per_eV_per_atom_of_its_element": {"Ca 3d": 0.29, "Pd 4d": 0.13, "Zn 3d": 0.007}}, "ground_state": {"method": "r²SCAN", "program": "our DFT code", "energy_above_hull_meV_per_atom": 17, "magnetic_order": "none"}, "notes_on_the_results": {"notes": ["Within 1.5 eV of the Fermi level the density of states, per eV and atom and averaged over about 0.1 eV, is highest (0.39) at −0.30 eV. Within 1.5 eV of the Fermi level it is lowest (0.25) at +0.55 eV.", "The rest of the states lies in shells that aren't named, such as most elements' outer s, or in no orbital, as between the atoms. At the Fermi level it is so large that the named shells are a poor description. Most metals' empty p shells aren't projected on, so their neighbours' counts and shares take in part of that weight."]}, "run_times": {"this_property": ["Our DFT code, r²SCAN single point with density of states, 2 runs (14 atoms, 225 k-points, 1,296-point k-mesh for the density of states): 24 to 34 s each on 16 vCPUs (AMD EPYC).", "Of these, the runs added for the analysis of the shells (methods run: r²SCAN) used 9.1 vCPU-minutes.", "Of these, the runs added for the analysis of the Fermi level (methods run: r²SCAN) used 6.4 vCPU-minutes.", "A calculation may also rest on runs that weren't added for it."]}}